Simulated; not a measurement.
{"formula": "C19H15N3OS", "space_group": "P2_1", "property": "refractive index and optical absorption", "method": {"name": "r²SCAN+rVV10 by independent particles, moved to HSE06's gap, without excitons, local fields, phonons or spin–orbit coupling", "program": "dft", "known_error": "In our tests on three crystals of molecules or rare-gas atoms the refractive index was 6 to 9% too high, partly because their relaxed cells are denser than the measured ones."}, "notes": ["Local fields, which are strong in a molecule or a molecular ion, would lower the index most along its bonds, and can halve the birefringence, though they hardly changed a carbonate's.", "The onsets rest on HSE06's gap, which is too narrow in such crystals, and leave out excitons, which lower a real edge and so take back much of that error, or reverse it. In our two tests, that gap lay 0.3 and 0.4 eV above the measured edge of absorption.", "Coordinates of k are in the reciprocal axes of the conventional cell.", "The remaining notes are on the crystal's structure and ground state.", "In a crystal of molecules, the gap in r²SCAN+rVV10 was typically 35 to 45% narrower than by G₀W₀ in our tests."], "structure": {"cell": {"a": 9.704, "b": 8.157, "c": 10.859, "beta": 112.69}, "sites": [["C", "2a", 0.0101, 0, 0.3683], ["C", "2a", 0.0366, 0.0551, 0.2583], ["C", "2a", 0.0302, 0.7444, 0.9414], ["C", "2a", 0.0456, 0.6864, 0.8176], ["C", "2a", 0.0972, 0.5762, 0.5959], ["C", "2a", 0.1158, 0.2314, 0.0434], ["C", "2a", 0.1146, 0.225, 0.9188], ["C", "2a", 0.1542, 0.7612, 0.7814], ["C", "2a", 0.1791, 0.7077, 0.6705], ["C", "2a", 0.2037, 0.1659, 0.7422], ["C", "2a", 0.2357, 0.2237, 0.8723], ["C", "2a", 0.2381, 0.5982, 0.3149], ["C", "2a", 0.2828, 0.346, 0.2509], ["C", "2a", 0.3133, 0.1591, 0.6901], ["C", "2a", 0.356, 0.0892, 0.1933], ["C", "2a", 0.3806, 0.2811, 0.9468], ["C", "2a", 0.4381, 0.0905, 0.3441], ["C", "2a", 0.4577, 0.2107, 0.7673], ["C", "2a", 0.4906, 0.2721, 0.8953], ["H", "2a", 0.0035, 0.2173, 0.8413], ["H", "2a", 0.0726, 0.8958, 0.4242], ["H", "2a", 0.1158, -0.0103, 0.2285], ["H", "2a", 0.1185, 0.5328, 0.5106], ["H", "2a", 0.091, 0.1258, 0.6826], ["H", "2a", 0.2169, 0.8631, 0.8405], ["H", "2a", 0.2613, 0.7683, 0.6413], ["H", "2a", 0.2962, 0.9748, 0.1579], ["H", "2a", 0.2859, 0.1142, 0.5893], ["H", "2a", 0.4061, 0.3367, 0.0437], ["H", "2a", 0.3795, 0.0195, 0.3939], ["H", "2a", 0.4337, 0.108, 0.1437], ["H", "2a", 0.3967, 0.812, 0.0457], ["H", "2a", 0.4558, 0.7064, 0.2727], ["H", "2a", 0.4476, 0.5467, 0.6249], ["O", "2a", 0.1382, 0.8022, 0.0327], ["N", "2a", 0.2034, 0.4812, 0.2266], ["N", "2a", 0.2475, 0.224, 0.161], ["N", "2a", 0.2601, 0.7121, 0.3857], ["S", "2a", 0.4417, 0.3048, 0.3931]], "relaxed_in": "r²SCAN+rVV10", "starting_structure": "a measured one from the Crystallography Open Database"}, "values": {"refractive_index_at_long_wavelengths": 1.85, "electronic_permittivity": 3.44, "refractive_index_at_589_nm": 1.94, "refractive_index_at_589_nm_by_polarisation": {"along b": 1.81, "at 43° from a": 1.85, "at 21° from c": 2.15}, "birefringence_at_long_wavelengths": 0.242, "birefringence_at_589_nm": 0.342, "abbe_number": 11, "onset_of_direct_absorption_at_1_per_μm_eV": 3.42, "onset_above_band_gap_eV": 0.04, "onset_of_direct_absorption_at_10_per_μm_eV": 3.46, "direct_absorption_at_589_nm_per_μm": 0, "efficiency_of_an_ideal_solar_cell_0.5_μm_thick_by_direct_absorption_percent": 1.6}, "ground_state": {"method": "r²SCAN+rVV10", "program": "dft", "energy_above_hull_meV_per_atom": 248, "magnetic_order": "none"}, "notes_on_the_results": {"notes": ["Every transition is moved up by 0.75 eV, which makes the least direct gap 3.38 eV, as in HSE06. That is also its band gap.", "The transition across r²SCAN+rVV10's least direct gap, at the zone-boundary point k = (0.5, 0, 0), is weak: its Kane energy 2|p|²/m is 0.03 eV, as a mean over polarisations. The first transition at that point whose mean Kane energy is 1 eV or more lies 0.13 eV higher. But absorption is strong just above that gap, so the transition across the least direct gap doesn't describe the edge.", "The polarisations' onsets lie close together: their spread, from where one reaches 1 per μm to where all do, is 0.08 eV.", "Up to 10 eV, the mean ε₂, smoothed by 0.1 eV, has 5 peaks, of which the lowest in energy and the most prominent are 4.4 at 3.5 eV, 2.2 at 4.6 eV, 3.2 at 6.2 eV and 2.3 at 8.5 eV.", "The remaining notes are on the crystal's structure and ground state.", "Its volume ends 5% smaller than in the measured structure from which it began. The calculation leaves out thermal and zero-point expansion."]}, "run_times": {"this_property": ["HSE06 single point with band energies (78 atoms, 12 k-points, bands at 6 k-points): 54 s on 32 vCPUs (Intel Xeon).", "r²SCAN+rVV10 single point with independent-particle optics (78 atoms, 24 k-points, 308 bands, k·p interpolation between the k-points): 60 s on 16 vCPUs (AMD EPYC).", "r²SCAN+rVV10 single point with independent-particle optics (78 atoms, 24 k-points, 1 k-point for the optics, 110 empty bands): 32 s on 16 vCPUs (AMD EPYC).", "Together these used 53 vCPU-minutes."]}}